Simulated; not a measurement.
{"formula": "C24H40N2O12", "space_group": "P-1", "property": "refractive index and optical absorption", "method": {"name": "r²SCAN+rVV10 by independent particles, moved to HSE06's gap, without excitons, local fields, phonons or spin–orbit coupling", "program": "dft", "known_error": "In our tests on three crystals of molecules or rare-gas atoms the refractive index was 6 to 9% too high, partly because their relaxed cells are denser than the measured ones."}, "notes": ["Local fields, which are strong in a molecule or a molecular ion, would lower the index most along its bonds, and can halve the birefringence, though they hardly changed a carbonate's.", "The onsets rest on HSE06's gap, which is too narrow in such crystals, and leave out excitons, which lower a real edge and so take back much of that error, or reverse it. In our two tests, that gap lay 0.3 and 0.4 eV above the measured edge of absorption.", "Coordinates of k are in the reciprocal axes of the conventional cell.", "The remaining notes are on the crystal's structure and ground state.", "In a crystal of molecules, the gap in r²SCAN+rVV10 was typically 35 to 45% narrower than by G₀W₀ in our tests."], "values": {"refractive_index_at_long_wavelengths": 1.66, "electronic_permittivity": 2.76, "refractive_index_at_589_nm": 1.69, "refractive_index_at_589_nm_by_polarisation": {"at 34° from b": 1.57, "at 40° from c": 1.69, "at 51° from a": 1.81}, "birefringence_at_long_wavelengths": 0.212, "birefringence_at_589_nm": 0.239, "abbe_number": 30, "onset_of_direct_absorption_at_1_per_μm_eV": 4.53, "onset_above_band_gap_eV": 1.3, "onset_of_direct_absorption_at_10_per_μm_eV": 5.02, "direct_absorption_at_589_nm_per_μm": 0, "efficiency_of_an_ideal_solar_cell_0.5_μm_thick_by_direct_absorption_percent": 0.1}, "structure": {"cell": {"a": 7.496, "b": 8.263, "c": 11.303, "alpha": 105.77, "beta": 97.81, "gamma": 101.9}, "sites": [["C", "2i", 0.0085, 0.1572, 0.4168], ["C", "2i", 0.0504, 0.999, 0.6975], ["C", "2i", 0.0605, 0.5755, 0.0326], ["C", "2i", 0.0736, 0.6642, 0.4002], ["C", "2i", 0.1062, 0.4444, 0.6316], ["C", "2i", 0.1206, 0.8096, 0.5066], ["C", "2i", 0.124, 0.7149, 0.9762], ["C", "2i", 0.1866, 0.2673, 0.4506], ["C", "2i", 0.2373, 0.4099, 0.559], ["C", "2i", 0.2585, 0.1284, 0.911], ["C", "2i", 0.3373, 0.2985, 0.8883], ["C", "2i", 0.4206, 0.9198, 0.4679], ["H", "2i", 0.0676, -0.0197, 0.2586], ["H", "2i", 0.1115, 0.1145, 0.6736], ["H", "2i", 0.1232, 0.5986, 0.1301], ["H", "2i", 0.1357, 0.8703, 0.8211], ["H", "2i", 0.1418, 0.5581, 0.7141], ["H", "2i", 0.1413, 0.1363, 0.9581], ["H", "2i", 0.1761, 0.6326, 0.345], ["H", "2i", 0.2256, 0.3726, 0.1831], ["H", "2i", 0.2342, 0.3356, 0.8302], ["H", "2i", 0.2856, 0.2402, 0.391], ["H", "2i", 0.309, 0.9521, 0.7575], ["H", "2i", 0.3646, 0.097, 0.9706], ["H", "2i", 0.377, 0.4945, 0.5857], ["H", "2i", 0.3612, 0.9217, 0.3743], ["H", "2i", 0.3846, 0.0235, 0.1553], ["H", "2i", 0.3786, 0.3988, 0.9803], ["H", "2i", 0.4135, 0.514, 0.205], ["H", "2i", 0.4191, 0.7482, 0.1228], ["H", "2i", 0.4399, 0.2231, 0.222], ["H", "2i", 0.4694, 0.8017, 0.4584], ["O", "2i", 0.0204, 0.7223, 0.881], ["O", "2i", 0.2821, 0.8176, 0.0277], ["O", "2i", 0.2876, 0.9288, 0.5462], ["O", "2i", 0.358, 0.4063, 0.2215], ["O", "2i", 0.4631, 0.1131, 0.2291], ["O", "2i", 0.4889, 0.2893, 0.826], ["N", "2i", 0.1943, 0.978, 0.7938]], "relaxed_in": "r²SCAN+rVV10", "starting_structure": "a measured one from the Crystallography Open Database"}, "ground_state": {"method": "r²SCAN+rVV10", "program": "dft", "energy_above_hull_meV_per_atom": 150, "magnetic_order": "none"}, "notes_on_the_results": {"notes": ["Every transition is moved up by 0.87 eV, which makes the least direct gap 3.28 eV, as in HSE06. The band gap in HSE06 is 3.23 eV, and without phonons nothing is absorbed between the two.", "The transition across r²SCAN+rVV10's least direct gap, at a point near k = (0.33, 0.38, −0.1), is forbidden or nearly so: its Kane energy 2|p|²/m is under 0.01 eV. The first transition at that point whose mean Kane energy is 1 eV or more lies 1.77 eV higher.", "Direct absorption that is under 1 per μm, but can still matter in a thick piece, begins at the least direct gap of 3.28 eV.", "Some polarisation reaches 1 per μm at 4.50 eV, and at 5.10 eV all of them do, a spread of 0.60 eV. The first polarisation lies at 33° from b and the last at 38° from c, 64° apart. In between, the strongest absorption falls back to 0.30 per μm, at 4.80 eV.", "Up to 10 eV, the mean ε₂, smoothed by 0.1 eV, has 5 peaks, of which the lowest in energy and the most prominent are 0.45 at 4.7 eV, 2.9 at 5.6 eV, 3.1 at 6.0 eV and 1.9 at 6.6 eV.", "The remaining notes are on the crystal's structure and ground state.", "Its volume ends 7% smaller than in the measured structure from which it began. The calculation leaves out thermal and zero-point expansion."]}, "run_times": {"this_property": ["HSE06 single point with band energies (78 atoms, 18 k-points, bands at 8 k-points): 51 s on 32 vCPUs (Intel Xeon).", "r²SCAN+rVV10 single point with independent-particle optics (78 atoms, 30 k-points, 279 bands, k·p interpolation between the k-points): 39 s on 16 vCPUs (AMD EPYC).", "r²SCAN+rVV10 single point with independent-particle optics (78 atoms, 30 k-points, 1 k-point for the optics, 97 empty bands): 32 s on 16 vCPUs (Intel Xeon).", "Together these used 46 vCPU-minutes."]}}